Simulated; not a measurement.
{"formula": "YMnO4", "space_group": "I4_1/amd", "property": "band gap and magnetic moments under pressure", "method": {"name": "r²SCAN+U (U = 1.7 eV on Mn), from cells of slightly less and more volume with the shape and atoms relaxed, at 0 K", "program": "dft", "known_error": "In our tests of r²SCAN on nine mostly stiff crystals without moments, the gap's dE/d ln V was on average 1.0 eV from the measured one and its dE/dP 7 meV per GPa, though a soft crystal's error per GPa can be many times that, and those tests say nothing of a magnet's slopes."}, "notes": ["The remaining notes are on the crystal's structure and ground state.", "In our tests on oxides, the gap in r²SCAN with a U missed measured ones by 0.5 eV on average, and was about as often too wide as too narrow.", "r²SCAN+U can choose the wrong magnetic order, or give one to a crystal that really has none."], "caution": "Some of these results are doubtful; see the notes after them.", "structure": {"origin_choice": 2, "cell": {"a": 7.105, "c": 6.214}, "sites": [["Y", "4a", 0, 0.75, 0.125], ["Mn", "4b", 0, 0.25, 0.375], ["O", "16h", 0, 0.069, 0.1993]], "relaxed_in": "r²SCAN+U (U = 1.7 eV on Mn)", "starting_structure": "a calculated one from the Alexandria database"}, "values": {"gap_slope_with_pressure_meV_per_GPa": 3.9, "gap_slope_with_log_volume_eV": -0.52, "least_direct_gap_slope_with_log_volume_eV": -1.0, "log_moment_slope_with_log_volume": 0.24, "hydrostatic_bulk_modulus_GPa": 132}, "ground_state": {"method": "r²SCAN+U", "program": "dft", "energy_above_hull_meV_per_atom": 133, "band_gap_eV": 1.71, "magnetic_order": "antiferromagnetic"}, "notes_on_the_results": {"notes": ["With 2% less and more volume (steps of 0.02 in ln V), and the shape and atoms relaxed, in the same magnetic order, the pressure changes by +2.79 and −2.49 GPa, which is a bulk modulus of 132 GPa. Each 1% of volume changes a by 0.42% and c by 0.17%.", "The r²SCAN+U gap changes by +10 meV when squeezed and by −11 meV when stretched, so dE/d ln V is −0.52 eV and dE/dP is 3.9 meV per GPa.", "The least direct gap changes by +20 meV when squeezed and by −20 meV when stretched, so its dE/d ln V is −1.00 eV and its dE/dP is 7.5 meV per GPa.", "The integral of the spin density's size, which is 0.38 μB per atom, changes by −0.48% when squeezed and by +0.49% when stretched, so d ln m/d ln V is 0.24.", "A slope of under 1 eV in the volume is within the method's error, so even its sign is unsure.", "The remaining notes are on the crystal's structure and ground state.", "In rougher runs, whose k-points may differ, another magnetic order lies only 1.4 meV per Mn above the one that is given, and has a gap in r²SCAN+U that is about 0.4 eV narrower."]}, "run_times": {"this_property": ["r²SCAN+U relaxation in a fixed cell, 5 runs (12 atoms, 256 k-points, spin-polarised): from 12 s (3 steps) to 22 s (4 steps) on 16 vCPUs, summing to 88 s.", "r²SCAN+U single point with band energies, 3 runs (12 atoms, 256 k-points, bands at 39 k-points, spin-polarised): 11 to 17 s each on 16 vCPUs, summing to 40 s.", "Together these used 34 vCPU-minutes."]}}